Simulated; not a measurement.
{"material": "amorphous B₀.₇Sr₀.₃O₁.₃₅ on 4H-SiC", "family": "amorphous insulators on GaN and silicon carbide", "design": {"channel": "4H-SiC", "host": "B", "guest": "Sr", "share": 0.3, "nitrogen": 0}, "what": "one cell of amorphous B₀.₇Sr₀.₃O₁.₃₅", "formula": "Sr16B36O70", "method": "Quenched from the melt with the learned potential PET-MAD, which also gave the vibrations, and relaxed with its cell in r²SCAN (our DFT code). The gap with vibrations is from one snapshot, so its difference from the gap at rest is noisy. A gap is at Γ. It passes over one filled level for every 20 anions, and up to as many empty ones that are spread over fewer than ten atoms. The optical permittivity is from r²SCAN in VASP.", "check_against_measurements": {"summary": "Barriers for holes were compared with 18 photoemission values from three groups, mostly of simple oxides on GaN. A change of insulator within one group's values was 0.63 eV off, against 1.03 eV for predicting no change, but among the metal oxides alone it was hardly better than predicting no change. Barriers for electrons failed the same check (1.6 eV off, no better than no change), and oxynitrides, the interface's own dipole and the other properties are unchecked.", "properties": {"barrier for holes": {"bar": "missed, with an error in a change of 0.63 eV, where 0.5 was allowed and predicting no change gives 1.03", "least_change_taken_as_resolved": "0.65 eV"}}, "failed": {"barrier for electrons": "an error in a change of 1.63 eV, against a bar of 0.50 and 1.60 for predicting no change"}}, "known_limit": "Against 12 measured cases on GaN and SiC, ten of this method's conduction edges were within about 0.8 eV, as often high as low. MgO's was about 3 eV too low, and that of an oxide of Al and Ti 1.5 eV too high. So a change in the barrier for electrons between insulators was no better than predicting none.", "caveats": ["By our own rule, a cell is partly crystallised if its cations' strongest Bragg peak is over half a perfect crystal's. Glassy ones have 0.15 to 0.4 of it, and some lie between.", "The hybrid's gaps of these glasses can miss those of real films by about 2 eV either way. Silica's is 9.9 eV against a measured 8.9 (Afanas'ev and Stesmans, 2000), and MgO's barriers on GaN are 2.3 eV for holes and 0.1 for electrons, against a measured 1.2 and 2.8 (Supardan and colleagues, 2019)."], "quench_ps": 15.0, "partly_crystallised": false, "density_g_cm3": 2.671, "optical_permittivity_zz": 2.281, "gap_ev": {"r2scan": 4.599, "hse06": 5.689, "dielectric_dependent_pbe0": 8.272, "dielectric_dependent_pbe0_with_vibrations": 8.09}, "cations": {"B": {"anions_around": 2.861, "median_bond_angstrom": 1.374}, "Sr": {"anions_around": 7.0, "median_bond_angstrom": 2.547}}, "largest_force_left_ev_angstrom": 0.099, "structure_from_learned_potential": {"lattice_angstrom": [[12.387, 0.0, 0.0], [0.0, 12.387, 0.0], [0.0, 0.0, 12.387]], "sites_fractional": [["Sr", 0.9499, 0.8836, 0.0354], ["O", 0.5511, 0.4161, 0.3783], ["O", 0.4535, 0.4038, 0.2153], ["O", 0.8294, 0.3794, 0.6288], ["B", 0.9401, 0.5687, 0.7676], ["O", 0.5975, 0.8118, 0.9316], ["O", 0.9819, 0.4709, 0.7168], ["B", 0.592, 0.8907, 0.8696], ["B", 0.3188, 0.9973, 0.839], ["Sr", 0.2253, 0.701, 0.1722], ["O", 0.1196, 0.0305, 0.102], ["O", 0.8556, 0.6431, 0.5335], ["O", 0.8947, 0.8309, 0.5434], ["B", 0.068, 0.0149, 0.5907], ["O", 0.2246, 0.1466, 0.9931], ["B", 0.8126, 0.0995, 0.8911], ["O", 0.0891, 0.8538, 0.1742], ["Sr", 0.5983, 0.9452, 0.5989], ["O", 0.5972, 0.9034, 0.4061], ["B", 0.1635, 0.078, 0.7565], ["O", 0.6032, 0.1455, 0.6389], ["O", 0.3624, 0.9007, 0.8741], ["O", 0.5521, 0.6763, 0.2846], ["B", 0.9295, 0.3916, 0.6584], ["O", 0.6339, 0.3681, 0.8144], ["O", 0.8813, 0.9555, 0.2864], ["B", 0.6421, 0.2558, 0.0585], ["O", 0.9393, 0.4766, 0.0457], ["O", 0.7011, 0.3282, 0.0979], ["O", 0.2291, 0.4496, 0.6094], ["B", 0.3322, 0.8786, 0.9848], ["B", 0.7544, 0.6712, 0.0429], ["O", 0.5355, 0.7468, 0.6115], ["O", 0.3602, 0.097, 0.8613], ["B", 0.3923, 0.4455, 0.1289], ["B", 0.4178, 0.2721, 0.4893], ["O", 0.1752, 0.2734, 0.552], ["O", 0.0068, 0.3044, 0.6373], ["B", 0.479, 0.456, 0.3102], ["O", 0.154, 0.9789, 0.5316], ["Sr", 0.0379, 0.8607, 0.3744], ["Sr", 0.7853, 0.4382, 0.9418], ["O", 0.3623, 0.3602, 0.0592], ["Sr", 0.5543, 0.1705, 0.8276], ["B", 0.8199, 0.7479, 0.545], ["O", 0.0784, 0.0702, 0.6861], ["B", 0.615, 0.7166, 0.548], ["O", 0.0003, 0.8128, 0.8672], ["B", 0.23, 0.9005, 0.5787], ["O", 0.6862, 0.5994, 0.018], ["B", 0.1642, 0.581, 0.8909], ["B", 0.0347, 0.5279, 0.0401], ["O", 0.1004, 0.5078, 0.9429], ["O", 0.4892, 0.2868, 0.5743], ["O", 0.2253, 0.9888, 0.7793], ["O", 0.418, 0.6152, 0.8023], ["B", 0.5488, 0.9603, 0.3378], ["B", 0.0682, 0.3036, 0.544], ["O", 0.0263, 0.3322, 0.4474], ["O", 0.3356, 0.9241, 0.5623], ["O", 0.7862, 0.9834, 0.6028], ["O", 0.7738, 0.1678, 0.8249], ["O", 0.7301, 0.6063, 0.3231], ["O", 0.1908, 0.7308, 0.3919], ["B", 0.625, 0.4274, 0.7321], ["Sr", 0.8949, 0.5733, 0.2177], ["O", 0.7353, 0.0964, 0.2979], ["O", 0.987, 0.5154, 0.4839], ["O", 0.6043, 0.6393, 0.4661], ["Sr", 0.7234, 0.455, 0.4736], ["Sr", 0.1473, 0.3649, 0.7796], ["O", 0.6114, 0.4837, 0.649], ["B", 0.3587, 0.3645, 0.9511], ["B", 0.8075, 0.0254, 0.2924], ["B", 0.9623, 0.422, 0.4226], ["O", 0.0745, 0.5938, 0.1162], ["O", 0.374, 0.7315, 0.339], ["O", 0.5806, 0.1843, 0.0215], ["O", 0.7146, 0.7696, 0.5621], ["Sr", 0.3169, 0.0334, 0.3925], ["O", 0.35, 0.7845, 0.0303], ["O", 0.3372, 0.3522, 0.4855], ["B", 0.2467, 0.3622, 0.5492], ["B", 0.6365, 0.6433, 0.3524], ["O", 0.4908, 0.0222, 0.2814], ["B", 0.4496, 0.6541, 0.3206], ["Sr", 0.5854, 0.2234, 0.3019], ["O", 0.0189, 0.6501, 0.7549], ["O", 0.8505, 0.034, 0.957], ["O", 0.186, 0.1726, 0.8067], ["Sr", 0.1358, 0.6335, 0.5744], ["O", 0.3163, 0.2853, 0.8859], ["O", 0.1709, 0.9873, 0.2841], ["O", 0.4259, 0.1933, 0.4181], ["O", 0.9664, 0.0067, 0.5469], ["O", 0.8834, 0.423, 0.3523], ["O", 0.3702, 0.5488, 0.1126], ["O", 0.1862, 0.8149, 0.6278], ["O", 0.8267, 0.731, 0.0805], ["B", 0.5881, 0.2263, 0.5664], ["B", 0.0494, 0.7258, 0.8381], ["B", 0.2099, 0.0492, 0.0416], ["B", 0.8759, 0.9398, 0.5689], ["O", 0.8502, 0.5697, 0.8204], ["O", 0.6647, 0.2545, 0.4942], ["O", 0.9651, 0.6741, 0.3761], ["O", 0.4051, 0.4519, 0.8975], ["O", 0.5855, 0.9689, 0.8036], ["O", 0.2452, 0.5325, 0.8286], ["O", 0.1485, 0.6893, 0.8873], ["B", 0.3586, 0.5357, 0.8395], ["B", 0.2929, 0.7099, 0.4213], ["O", 0.419, 0.5485, 0.3394], ["Sr", 0.8062, 0.1779, 0.6198], ["B", 0.13, 0.955, 0.1895], ["Sr", 0.3656, 0.7741, 0.6989], ["B", 0.9333, 0.6144, 0.4569], ["B", 0.2739, 0.175, 0.894], ["Sr", 0.4925, 0.6548, 0.9937], ["Sr", 0.4445, 0.5192, 0.5476], ["O", 0.3233, 0.6657, 0.517], ["O", 0.2835, 0.9656, 0.0351]]}, "structure_after_r2scan": {"lattice_angstrom": [[12.966, -0.049, 0.018], [-0.049, 11.877, -0.137], [0.018, -0.137, 11.753]], "sites_fractional": [["Sr", 0.9392, 0.8917, 0.0334], ["O", 0.5649, 0.3704, 0.3921], ["O", 0.478, 0.3459, 0.2152], ["O", 0.8453, 0.3772, 0.6354], ["B", 0.9445, 0.6012, 0.7447], ["O", 0.5936, 0.8442, 0.0372], ["O", 0.988, 0.4963, 0.6972], ["B", 0.5878, 0.9149, 0.9607], ["B", 0.3022, 0.0079, 0.8209], ["Sr", 0.1959, 0.6961, 0.1506], ["O", 0.1263, 0.0425, 0.0955], ["O", 0.8426, 0.6233, 0.5063], ["O", 0.8846, 0.8148, 0.5325], ["B", 0.0511, 0.015, 0.5947], ["O", 0.2342, 0.1633, 0.9937], ["B", 0.8652, 0.1529, 0.921], ["O", 0.086, 0.8572, 0.1584], ["Sr", 0.6299, 0.9245, 0.6722], ["O", 0.5651, 0.969, 0.4845], ["B", 0.143, 0.0891, 0.7601], ["O", 0.6488, 0.1356, 0.707], ["O", 0.3504, 0.9087, 0.8495], ["O", 0.5258, 0.6232, 0.2519], ["B", 0.9438, 0.4025, 0.6444], ["O", 0.6154, 0.38, 0.8305], ["O", 0.8923, 0.9474, 0.2486], ["B", 0.6955, 0.3038, 0.0647], ["O", 0.9842, 0.461, 0.9544], ["O", 0.7589, 0.3849, 0.0727], ["O", 0.2156, 0.4385, 0.6333], ["B", 0.3255, 0.8796, 0.9654], ["B", 0.7475, 0.6732, 0.9968], ["O", 0.5392, 0.7416, 0.6065], ["O", 0.3448, 0.113, 0.8373], ["B", 0.4269, 0.4049, 0.1339], ["B", 0.432, 0.2439, 0.5557], ["O", 0.1843, 0.2651, 0.533], ["O", 0.0221, 0.3192, 0.6193], ["B", 0.4911, 0.3997, 0.3225], ["O", 0.1362, 0.9822, 0.536], ["Sr", 0.0346, 0.8495, 0.3668], ["Sr", 0.8092, 0.4391, 0.8715], ["O", 0.4068, 0.348, 0.0322], ["Sr", 0.5359, 0.1876, 0.8677], ["B", 0.8092, 0.7315, 0.5263], ["O", 0.0556, 0.0781, 0.6938], ["B", 0.6093, 0.7099, 0.5304], ["O", 0.9845, 0.8592, 0.8378], ["B", 0.2147, 0.9045, 0.5789], ["O", 0.673, 0.6147, 0.959], ["B", 0.1732, 0.6432, 0.8844], ["B", 0.0469, 0.5331, 0.0112], ["O", 0.1468, 0.5535, 0.9494], ["O", 0.5121, 0.2379, 0.6338], ["O", 0.2026, 0.9972, 0.7808], ["O", 0.4208, 0.5831, 0.7501], ["B", 0.4953, 0.962, 0.4104], ["B", 0.0844, 0.3082, 0.5237], ["O", 0.0474, 0.334, 0.4202], ["O", 0.3127, 0.9396, 0.5647], ["O", 0.8049, 0.9614, 0.6493], ["O", 0.8639, 0.2301, 0.8475], ["O", 0.702, 0.5745, 0.2945], ["O", 0.1832, 0.709, 0.37], ["B", 0.6113, 0.4307, 0.7374], ["Sr", 0.8627, 0.544, 0.1858], ["O", 0.752, 0.085, 0.2988], ["O", 0.9932, 0.5191, 0.4589], ["O", 0.5873, 0.6321, 0.4438], ["Sr", 0.7291, 0.4345, 0.4698], ["Sr", 0.1174, 0.3877, 0.8128], ["O", 0.6187, 0.4786, 0.6439], ["B", 0.3524, 0.3871, 0.9411], ["B", 0.8219, 0.017, 0.2726], ["B", 0.9719, 0.4157, 0.4013], ["O", 0.0393, 0.5826, 0.1128], ["O", 0.3412, 0.6534, 0.2877], ["O", 0.6328, 0.2238, 0.0492], ["O", 0.7089, 0.7592, 0.5409], ["Sr", 0.2776, 0.0735, 0.4114], ["O", 0.3444, 0.7787, 0.0057], ["O", 0.3568, 0.3219, 0.5932], ["B", 0.2525, 0.3434, 0.5875], ["B", 0.6104, 0.6111, 0.3248], ["O", 0.4351, 0.9767, 0.3286], ["B", 0.4207, 0.5731, 0.2677], ["Sr", 0.5878, 0.1682, 0.345], ["O", 0.0255, 0.6792, 0.7422], ["O", 0.8647, 0.0754, 0.9904], ["O", 0.1718, 0.19, 0.8053], ["Sr", 0.1406, 0.6184, 0.5701], ["O", 0.2998, 0.3118, 0.8736], ["O", 0.1555, 0.9927, 0.288], ["O", 0.4267, 0.1884, 0.4577], ["O", 0.957, 0.9953, 0.5439], ["O", 0.8866, 0.4044, 0.3417], ["O", 0.3989, 0.5146, 0.1508], ["O", 0.1793, 0.8088, 0.6208], ["O", 0.8244, 0.7174, 0.046], ["B", 0.6145, 0.1965, 0.6179], ["B", 0.0403, 0.7705, 0.8226], ["B", 0.2147, 0.059, 0.0362], ["B", 0.8768, 0.9218, 0.5825], ["O", 0.852, 0.6101, 0.7846], ["O", 0.6753, 0.2226, 0.5288], ["O", 0.9401, 0.6693, 0.3402], ["O", 0.3544, 0.4985, 0.9164], ["O", 0.5812, 0.9814, 0.8785], ["O", 0.2524, 0.6269, 0.8062], ["O", 0.1252, 0.7442, 0.8953], ["B", 0.3441, 0.5647, 0.8196], ["B", 0.2814, 0.6731, 0.3884], ["O", 0.4223, 0.4847, 0.35], ["Sr", 0.8316, 0.1663, 0.643], ["B", 0.1256, 0.9617, 0.1834], ["Sr", 0.3615, 0.7704, 0.671], ["B", 0.9254, 0.6074, 0.4289], ["B", 0.2656, 0.1938, 0.8827], ["Sr", 0.4987, 0.6654, 0.041], ["Sr", 0.4494, 0.5187, 0.5547], ["O", 0.3183, 0.6494, 0.4937], ["O", 0.2829, 0.9693, 0.0268]]}, "run_times": ["r²SCAN and HSE06 on the channel's crystal in our DFT code (8 atoms): 8 s on 16 vCPUs (Intel Xeon).", "melt, quench and vibrations of the glass with PET-MAD, 6 runs (122 atoms): 3,415 to 3,608 s each on 4 vCPUs (AMD EPYC).", "r²SCAN relaxation of the glass in our DFT code, 6 runs (122 atoms): 306 to 1,105 s each on 16 vCPUs (AMD EPYC, Intel Xeon).", "levels of the glass in our DFT code, once with HSE06 and twice with dielectric-dependent PBE0, 6 runs (122 atoms): 267 to 363 s each on 16 vCPUs (AMD EPYC).", "melt and quench of the insulator on the channel with PET-MAD, 10 runs (295 atoms): 872 to 2,196 s each on 16 vCPUs (AMD EPYC, Intel Xeon).", "r²SCAN relaxation of the stack in our DFT code, 10 runs (391 atoms): 268 to 475 s each on 16 vCPUs (AMD EPYC, Intel Xeon)."]}